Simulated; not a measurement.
{"formula": "Sc2FeSnC", "space_group": "P4/mmm", "property": "Mössbauer parameters", "of": {"nucleus": "119Sn"}, "method": {"name": "r²SCAN", "program": "dft", "known_error": "In our tests its isomer shifts missed 27 measured ones by 0.12 mm/s on average, and its splittings were typically a quarter off, and too large for tin(II)."}, "notes": ["The parameters are for atoms at rest. Velocities are for the γ ray of 23.87 keV. The splitting has the sign of eQVzz, for the excited level's tabulated quadrupole moment Q of −132 mb (Stone, IAEA, INDC(NDS)-0833, 2021).", "The hyperfine field rests on the calculated magnetic order, leaves out its orbital and dipolar parts, and isn't given as a value. At Sb in Pd₂MnSb it was 15% too large (Phys. Rev. C 13, OSTI 7362589).", "The isomer shift is against CaSnO₃ or SnO₂, from the density at the nucleus by a straight line that is fitted to the measured shifts of 27 sites. How well it ranks similar crystals hasn't been tested.", "Spin–orbit coupling is left out, which can move the gradients at and beside Sn. In our tests it moved some heavy elements' by next to nothing, and Bi's in Bi₂Se₃ by over half.", "The gradients are those of the magnetic state, whose order, uneven filling of the orbitals or slight distortion can give a site a gradient or an asymmetry that the structure's symmetry forbids.", "The remaining notes are on the crystal's structure and ground state.", "r²SCAN puts the magnetic metals Cr, Fe and Co too low in energy beside many of their compounds, so one that has been made can seem unstable, most of all where that element is among its competing phases.", "r²SCAN can give a metal moments that are too large, or that the real one lacks, and can choose the wrong order."], "structure": {"cell": {"a": 4.605, "c": 3.896}, "sites": [["Sc", "2e", 0, 0.5, 0.5], ["Fe", "1a", 0, 0, 0], ["Sn", "1c", 0.5, 0.5, 0], ["C", "1b", 0, 0, 0.5]], "relaxed_in": "r²SCAN", "starting_structure": "a calculated one from the Alexandria database"}, "values": {"sites": {"Sn": {"isomer_shift_mm_per_s": 1.81, "quadrupole_splitting_mm_per_s": 0.62, "Vzz_1e21_V_per_m2": -7.53, "asymmetry": 0.05, "Vzz_axis": "along c", "contact_hyperfine_field_T": null}}}, "ground_state": {"method": "r²SCAN", "program": "dft", "energy_above_hull_meV_per_atom": 60, "magnetic_order": "antiferromagnetic"}, "notes_on_the_results": {"notes": ["At Sn the calculation gives a contact hyperfine field of zero.", "By Löwdin's projections, Sn's valence shell holds 1.43 s and 3.41 p electrons, of which the p orbital along the axis of Vzz holds 1.13 electrons, and the two across it 1.14 each on average. These counts move charge from anions to cations, so they compare only between sites with like neighbours, and to about 0.03 electron. In our tests an imbalance of under 0.2 electron followed the gradient poorly. In a few test crystals an s electron was worth about +3.6 mm/s of shift, and a p electron −0.4."]}, "run_times": {"this_property": ["r²SCAN single point with electric field gradients, 2 runs (10 atoms, spin-polarised): 48 s (1,134 k-points) and 70 s (2,420 k-points) on 16 vCPUs (AMD EPYC).", "r²SCAN single point (10 atoms, 512 k-points, spin-polarised): 27 s on 16 vCPUs (AMD EPYC).", "Together these used 39 vCPU-minutes."]}}